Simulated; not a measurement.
{"fragment": "Al(C2H5)3", "formula": "AlC6H15", "covered_by": "acac*, 5 in the cell, or 2.5 a nm²", "abbreviations": {"acac": "acetylacetonate, C5H7O2"}, "face": "Al₃Sc(111)", "about": "Part of a network of reactions for the thermal atomic layer deposition of Al3Sc on itself. The slab was cut from the crystal at rev-vdW-DF2's lattice (a = 4.094 Å), and is 7.3 Å thick, with its lowest 50% of atoms held and Al and Sc outermost. In rev-vdW-DF2 it had the lowest surface energy of 9 endings of 5 low-index faces that aren't polar, each in its smallest cell, at chemical potentials midway between those of the film's equilibria with its two neighbouring solids. In rev-vdW-DF2's tests of this slab with Cl, CO and an adatom, a finer k-mesh than the energies' moved an energy of adsorption by up to 0.03 eV (2.3%), a wider cell (where the site was the same) by 0.04 eV (2.8%), and more held layers by 0.11 eV (7.6%), where the percentages are of those energies' mean size.", "method": "Plane-wave PAW DFT in our DFT code. rev-vdW-DF2 made the structures and vibrations, from starts that learned potentials proposed, and r²SCAN+rVV10, optB88-vdW and RPBE are single points on those structures. optB88-vdW is close kin to rev-vdW-DF2, so their agreement shows little. RPBE has no dispersion, so it binds large fragments too weakly, to the slab and to each other. A star marks what is adsorbed. Energies are electronic, with no zero-point energy unless they say so. PET-MAD ran with D3 dispersion. The slab is Al84Sc28, with its lowest 56 atoms held, in a cell of 2.03 nm² by 27.5 Å, with a dipole correction. Its k-mesh is 2×2 shifted for structures and 2×2 shifted for energies, which are extrapolated from a Gaussian smearing of 0.2 eV. Each energy had a search for lower electronic states. rev-vdW-DF2's also tested for a magnet, and the other methods have spin only where it found one. In a bond or a structure the slab's atoms are marked (s) and the layer's (l), and z is from the slab's highest atom under the layer alone. Atoms count as bonded within 1.22 times the sum of their covalent radii plus 0.1 Å, and hollows of different stacking aren't told apart. Wavenumbers are with the slab held still, so by the reduced mass the stretch of a bond to one of its atoms is too low, by up to about half where that atom is much the lighter. The layer is held still too, so the stretch of a heavy atom's bond to one of its light atoms can be several times too low. The layer's copies are spectators, and whatever the equation names is added to them. Every structure has that same count, which stay whole on the slab but are arranged anew, and its energy is taken against the layer alone, as its own search arranged it, which needn't be the lowest way. What is added can squeeze the spectators into the rest of a small cell, which can cost more than on a wide face at this coverage. Only a metal atom that is added, bare or in a complex, may bond to spectators, and not if one of its ligands is their like. Any other bond to one counts as another species, and so as another step. Whether such a layer would form, or last at a process's temperature, isn't tested here.", "the_layer_alone_in_rev-vdW-DF2": {"copies_by_their_bonds": {"C to 1 Al; O to 1 Al and 1 Sc (×2)": 3, "C to 1 Al; O to 1 Al and 1 Sc; O to 2 Al and 1 Sc": 1, "O to 1 Al and 1 Sc; O to 1 Sc": 1}}, "known_errors": ["Against 9 binding energies of H, O and small molecules on Ru, Rh and Ir, derived from measurements, the mean absolute error was 0.33 eV (29% of the mean size) in rev-vdW-DF2, 0.49 (43%) in r²SCAN+rVV10, 0.33 (29%) in optB88-vdW and 0.29 (25%) in RPBE. In rev-vdW-DF2, all of them were too strong. RPBE's error is mostly that of NH₃ and two alkanes, which it binds too weakly or not at all. In rev-vdW-DF2, 7 differences between them of over 0.2 eV (0.61 on average) were 25% off, and 100% had the right sign. So rev-vdW-DF2 missed our pass mark (0.2 eV and 25%, with differences under 50% off and 85% right in sign). Trends between faces are barely tested. No measured case had a halogen, a precursor or a large ligand, or was on Mo or a compound.", "In all 26 whole reactions that were checked against tabulated enthalpies (of metal halides, carbonyls and RuO₄), all four methods put the way from the gaseous precursor to the film too far uphill, by a mean 1.6 to 1.9 eV a molecule (47% to 57% of the mean size). Their spread doesn't show this error, and how it's shared among the steps is unknown.", "That check is of clean faces. Among spectators only two values were checked, water's binding among O on Ru and CO's barrier to burning among O on Rh (with 0.44 of a layer, against the measured 0.5), and the mean absolute error was 0.18 eV (20% of the mean size) in rev-vdW-DF2, 0.33 (37%) in r²SCAN+rVV10, 0.18 (21%) in optB88-vdW and 0.27 (30%) in RPBE. These are too few for a pass.", "A lower arrangement may exist. A fragment that is no step's reactant has seldom had such a start.", "It found one for 1 of the 2 that had none.", "In 14 random cases with no spin in the narrower cells, VASP's r²SCAN+rVV10 gave the saddles' heights over their two ends within 0.008 eV of this program's on average (1.0% of their mean size), and 0.04 eV at worst."], "search": "The learned potential PET-MAD relaxed 56 starts, and then 48 changes to the lowest. The starts brought the free molecule down onto the layer or into a hole in it, or took its poses from the clean face, so a lower form may lie behind a barrier. Some were set aside, as a spectator broke up (6 starts); two spectators came within bonding distance (1 start). Another learned potential relaxed the lowest again. DFT relaxed 5 of the proposed structures.", "reaction": "Al(C2H5)3(g) → Al(C2H5)3*", "its_energy_eV": {"covered": {"rev-vdW-DF2": -1.24, "r²SCAN+rVV10": -1.31, "optB88-vdW": -1.41, "signs": "differ, but only by RPBE's"}, "clean": {"rev-vdW-DF2": -1.43, "r²SCAN+rVV10": -1.47, "optB88-vdW": -1.49, "RPBE": -0.05}}, "rise_from_the_clean_face_eV": {"rev-vdW-DF2": 0.19, "r²SCAN+rVV10": 0.16, "optB88-vdW": 0.07, "signs": "agree"}, "in_rev-vdW-DF2": {"bonded": "Al to 1 Al and 1 Sc; C to 1 Sc; H to 1 Sc", "bonded_on_the_clean_face": "Al to 2 Al and 1 Sc; C to 1 Sc; H to 1 Sc", "bonds_to_the_slab_Å": {"Al1–Al(s)": [2.82], "Al1–Sc(s)": [3.1], "C16–Sc(s)": [2.71], "H18–Sc(s)": [2.17]}, "own_bonds_Å": {"Al1–C2": 2.01, "C2–C5": 1.54, "Al1–C9": 2.02, "C9–C12": 1.54, "Al1–C16": 2.06, "C16–C19": 1.54}, "bader_charge_e": -0.27, "bader_charges_e": {"Al1": 2.04, "C2": -0.61, "C5": 0.03, "C9": -0.6, "C12": 0.03, "C16": -0.67, "C19": 0.03}, "work_function_eV": {"the_layer_alone": 3.25, "with_it": 3.29}, "wavenumbers_cm-1": "32 61 65 76 87 96 107 120 132 148 164 191 200 205 241 259 269 330 463 527 547 557 596 612 886 895 899 918 924 954 969 973 979 1143 1157 1175 1206 1209 1277 1341 1345 1348 1353 1379 1390 1433 1439 1444 1446 1450 1453 2692 2888 2889 2899 2909 2913 2921 2940 2947 2953 2956 2960 2977 2981 2991", "to_the_nearest_spectators_Å": ["H4–H(l) 2.14", "H10–H(l) 2.21", "H22–H(l) 2.30"], "structure_Å": "Al1 0.00 0.00 2.25; C2 1.41 1.22 3.01; H3 2.30 1.20 2.36; H4 1.05 2.26 2.97; C5 1.84 0.88 4.44; H6 2.24 -0.15 4.51; H7 2.64 1.55 4.82; H8 1.01 0.95 5.16; C9 0.01 -1.83 3.09; H10 -0.48 -2.56 2.41; H11 1.06 -2.16 3.16; C12 -0.65 -1.90 4.48; H13 -1.69 -1.55 4.46; H14 -0.66 -2.93 4.90; H15 -0.12 -1.27 5.21; C16 -1.90 0.77 2.45; H17 -2.50 -0.12 2.72; H18 -2.54 1.27 1.69; C19 -1.87 1.75 3.64; H20 -1.42 1.29 4.53; H21 -2.88 2.09 3.92; H22 -1.27 2.64 3.40; Sc(s) -1.60 0.92 -0.24; Al(s) 0.45 -0.98 -0.36; H(l) 0.87 4.37 3.29; H(l) -2.14 -3.92 1.90; H(l) -2.33 4.57 2.74"}, "notes": ["Some of the clean face's values are from a cell of another width."], "run_times": ["a search for a fragment's layers with the learned potential PET-MAD (252 atoms): 11,792 s on 16 vCPUs (AMD EPYC).", "anneals by molecular dynamics, and relaxations with a learned potential, and not DFT (182 atoms): 120 s on one shared H100.", "relaxations with a learned potential, and not DFT, 2 runs (182 to 204 atoms): 3 s each on one shared H100.", "rev-vdW-DF2 relaxation of a slab in our DFT code, 9 runs (182 to 204 atoms): 219 to 680 s each on 16 vCPUs (AMD EPYC, Intel Xeon).", "rev-vdW-DF2 single point on a slab in our DFT code, with a search for lower electronic states, 6 runs (182 to 204 atoms): 51 to 546 s each on 16 vCPUs (AMD EPYC, Intel Xeon).", "a search for a fragment's poses with the learned potential PET-MAD (134 atoms): 2,433 s on 16 vCPUs (Intel Xeon).", "a search for a fragment's poses among spectators with the learned potential PET-MAD (204 atoms): 3,757 s on 16 vCPUs (AMD EPYC).", "r²SCAN+rVV10 single point on a slab in our DFT code, with a search for lower electronic states, 4 runs (182 to 204 atoms): 161 to 240 s each on 16 vCPUs (AMD EPYC, Intel Xeon).", "optB88-vdW single point on a slab in our DFT code, with a search for lower electronic states, 4 runs (182 to 204 atoms): 52 to 200 s each on 16 vCPUs (AMD EPYC, Intel Xeon).", "RPBE single point on a slab in our DFT code, with a search for lower electronic states, 4 runs (182 to 204 atoms): 38 to 136 s each on 16 vCPUs (AMD EPYC, Intel Xeon).", "rev-vdW-DF2 force constants of an adsorbate by finite differences in our DFT code, 4 runs (204 atoms): 951 to 1,657 s each on 16 vCPUs (AMD EPYC, Intel Xeon).", "rev-vdW-DF2 relaxation with a molecule's height held in our DFT code, with the learned potential PET-MAD choosing the steps, 2 runs (204 atoms): 520 to 833 s each on 16 vCPUs (AMD EPYC, Intel Xeon)."]}